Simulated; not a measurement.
{"series": "Ga vacancy at the dislocations of GaAs", "what_changes": "the dislocation", "about": "These values are gathered from the members' own records, and the series may have further members that aren't given here. A pair of members is compared in the methods that have both. The methods disagree on it if two put it in opposite orders, each by more than any stated margin, and it's otherwise too close to tell if one is within that margin. Signs are counted likewise. A percentage is null where the mean size is within the margin. Agreement between methods doesn't show that they're right.", "quantities": [{"quantity": "the binding energy at the best place found, with the Fermi level at mid-gap unless a note says otherwise, in eV (positive for attraction)", "methods_and_checks": ["Plane-wave PAW DFT, on periodic arrays of dislocations 1 to 4 nm apart. r²SCAN relaxed the structures, and the other methods are single points. This kind of calculation missed its small check against measurements. In Si, r²SCAN binds neutral O 44% and neutral B 90% more strongly than measured, and neutral Au 53% more weakly, though measurements average over sites. A weaker check of sites, mostly against images of nitride alloys, passed with 9 of 10: in eight cases in GaN, AlN and diamond (four from one experiment) r²SCAN puts the solute on the observed side of the core, as its size alone would, and in GaN it picks the dislocation that gathers more Al, but not the one that gathers more Mg. Binding energies in other hosts, and the charge levels, are unchecked."], "members": [{"member": "30° Shockley partial (As core)", "note": "Its charge is −2 at the core and −2 in the perfect crystal. Its record lists doubts.", "r²SCAN": 1.16, "HSE06": 1.21, "dielectric-dependent r²SCAN hybrid": 1.22}, {"member": "30° Shockley partial (Ga core)", "note": "Its charge is −1 at the core and −2 in the perfect crystal. Its record lists doubts.", "r²SCAN": 1.61, "HSE06": 1.79, "dielectric-dependent r²SCAN hybrid": 1.69}, {"member": "90° Shockley partial (As core; double period)", "note": "Its charge is −3 at the core and −2 in the perfect crystal. Its record lists doubts."}, {"member": "90° Shockley partial (Ga core; double period)", "note": "Its charge is +1 at the core and −2 in the perfect crystal. Its record lists doubts.", "r²SCAN": 1.83, "HSE06": 2.12, "dielectric-dependent r²SCAN hybrid": 1.9}, {"member": "Frank partial of vacancy type (As core)", "note": "Its charge is −1 at the core and −3 in the perfect crystal. Its Fermi level is 58% of the way up the gap. Its record lists doubts."}, {"member": "Frank partial of vacancy type (Ga core)", "note": "Its charge is −1 at the core and −2 in the perfect crystal. Its record lists doubts.", "r²SCAN": 2.69, "HSE06": 2.9, "dielectric-dependent r²SCAN hybrid": 2.85}, {"member": "Lomer edge dislocation (As core)", "note": "Its charge is −1 at the core and −2 in the perfect crystal. Its Fermi level is 47% of the way up the gap. In r²SCAN the clean cell would itself take up charge at that Fermi level, so the neutral line isn't the true reference there. Its record lists other doubts.", "r²SCAN": 1.76, "HSE06": 2.0, "dielectric-dependent r²SCAN hybrid": 1.84}, {"member": "Lomer edge dislocation (Ga core)", "note": "Its charge is +1 at the core and −2 in the perfect crystal. Its Fermi level is 47% of the way up the gap. In r²SCAN the clean cell would itself take up charge at that Fermi level, so the neutral line isn't the true reference there. Its record lists other doubts.", "r²SCAN": 1.98, "HSE06": 2.37, "dielectric-dependent r²SCAN hybrid": 2.1}, {"member": "perfect screw dislocation (glide set)", "note": "Its charge is −1 at the core and −2 in the perfect crystal. Its record lists doubts.", "r²SCAN": 1.74, "HSE06": 1.98, "dielectric-dependent r²SCAN hybrid": 1.86}, {"member": "perfect 60° dislocation (As core)", "note": "Its charge is +1 at the core and −2 in the perfect crystal. Its record lists doubts.", "r²SCAN": 1.84, "HSE06": 2.14, "dielectric-dependent r²SCAN hybrid": 1.95}, {"member": "perfect 60° dislocation (Ga core)", "note": "Its charge is −1 at the core and −2 in the perfect crystal. Its record lists doubts.", "r²SCAN": 2.29, "HSE06": 2.53, "dielectric-dependent r²SCAN hybrid": 2.41}]}]}